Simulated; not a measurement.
{"formula": "NaNb3Cl8", "space_group": "R-3m", "property": "orbital make-up of the electronic states", "method": {"name": "r²SCAN, with Löwdin's projections of the states", "program": "our DFT code", "known_error": "In our tests on 61 crystals, our DFT code and VASP agreed within 0.05 eV on a centre and 1 point on a share nine times in ten, but another choice of orbitals often changes a share by 10 to 60% of itself, and typically moves a centre by 0.1 eV, or by 0.3 for an early metal's d and 0.7 for a metal's p."}, "notes": ["Our DFT code projects the states on free atoms' orbitals, made orthogonal by Löwdin's method, and our own script averages over energy, so counts and shares are approximate.", "A shell's centre is the mean energy of the middle 80% of its filled states, over all its element's atoms, and its marks are the means around their 10% and 90% points. Its count includes its share of the bonds, so a formally empty shell has one too.", "Energies are from the valence-band top, and states are counted down to −17 eV. A shell may have gaps between its marks, so its centre is a mean and needn't be a level. Weight in a distant band can pull a mark far out, and the centre too.", "The shares of the highest filled and the lowest empty state are means over any states that are degenerate with them. Those within 0.3 eV can differ, since a flatter band nearby can outweigh that state.", "The rest of the states lies in shells that aren't named, such as most elements' outer s, or in no orbital, as between the atoms. Most metals' empty p shells aren't projected on, so their neighbours' counts and shares take in part of that weight.", "The remaining notes are on the crystal's structure and ground state.", "r²SCAN can choose the wrong magnetic order, or give one to a crystal that really has none."], "caution": "The crystal's structure or ground state is in some doubt; see the notes after the results.", "values": {"filled_shells": {"Nb 4d": {"electrons_per_atom": 3.8, "centre_eV": -2.99, "lower_mark_eV": -6.7, "upper_mark_eV": -0.5}, "Cl 3p": {"electrons_per_atom": 5.4, "centre_eV": -5.21, "lower_mark_eV": -6.7, "upper_mark_eV": -3.8}}, "shares_within_0.3_eV_of_the_valence_band_top_percent": {"Nb 4d": 75, "Cl 3p": 19, "the rest": 6}, "shares_within_0.3_eV_of_the_conduction_band_bottom_percent": {"Nb 4d": 87, "Cl 3p": 10, "the rest": 3}, "shares_of_the_highest_filled_state_percent": {"Nb 4d": 74, "Cl 3p": 22, "the rest": 4}, "shares_of_the_lowest_empty_state_percent": {"Nb 4d": 89, "Cl 3p": 9, "the rest": 2}}, "structure": {"cell": {"a": 6.811, "c": 42.197}, "sites": [["Na", "3a", 0, 0, 0], ["Na", "3b", 0, 0, 0.5], ["Nb", "18h", 0.1347, 0.8653, 0.0882], ["Cl", "6c", 0, 0, 0.1324], ["Cl", "6c", 0, 0, 0.3903], ["Cl", "18h", 0.1648, 0.8352, 0.2122], ["Cl", "18h", 0.1646, 0.8354, 0.9524]], "relaxed_in": "r²SCAN", "starting_structure": "a calculated one from the Materials Cloud three-dimensional crystals database, as copied in the data set Massive Atomic Diversity"}, "ground_state": {"method": "r²SCAN", "program": "our DFT code", "energy_above_hull_meV_per_atom": 35, "magnetic_order": "antiferromagnetic"}, "notes_on_the_results": {"notes": ["The remaining notes are on the crystal's structure and ground state.", "In its magnetic order, a distortion shifts atoms by up to 0.02 Å, which is averaged out in the structure that is given.", "Without a U, the gap in r²SCAN of a compound with moments on an open d shell can be several times too narrow."]}, "run_times": {"this_property": ["Our DFT code, r²SCAN single point with density of states (24 atoms, 5×5×5 k-mesh, 10×10×10 k-mesh for the density of states, spin-polarised): 8.6 min on 16 vCPUs (AMD EPYC)."]}}